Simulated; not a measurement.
{"conductor": "Ru (hcp)", "grain_boundary": "asymmetric 64° boundary (8 -9 1 12)/(3 2 -5 -18)", "guest": "C", "series": ["One C atom in each repeat of the asymmetric 64° boundary (8 -9 1 12)/(3 2 -5 -18) of Ru (hcp)"], "method_of_the_energies": "Plane-wave PAW DFT in our DFT code, at 0 K, without vibrations or spin–orbit coupling. The periodic cell has 288 atoms, and two boundaries about 16 Å apart, which an inversion makes alike. r²SCAN relaxed its atoms (to 0.015 eV/Å, on a coarser mesh, and without the program's test for saddles) and its third vector. The energies are single points on a mesh of 16 k-points in the whole zone, in a single layer along the normal, with a Gaussian smearing of 0.15 eV extrapolated to none, and with the search for lower electronic states on. Those in PBEsol and RPBE are on r²SCAN's structures, scaled evenly to each method's own bulk volume. The plane waves fade out smoothly around 540 eV in r²SCAN, 510 eV in PBEsol and 510 eV in RPBE. The segregation energy is the cost of moving the guest to the boundary from the perfect crystal, so a negative one favours the boundary. In the perfect crystal the guest has the lowest of 3 forms that r²SCAN relaxed, in holes that a learned potential proposed or in an atom's place. That cell is fixed, and has 144 sites and 66 k-points. Any of the host's atoms that are gained or lost count at the bulk's energy. The clean boundary has the same cutoffs and k-points.", "method_of_the_resistance": "Landauer transmission at zero bias between two semi-infinite perfect crystals, from plane-wave PAW DFT in our DFT code, in r²SCAN, PBEsol and LAK (the meta-GGA of Lebeda, Aschebrock and Kümmel), all on one structure. The junction's potential comes from a slab of 420 atoms, with about 15 Å or more of each crystal, k-points that span 38 Å or more, a Gaussian smearing of 0.1 eV and no search for lower electronic states. Each crystal's potential comes from a bulk run of its own. The plane waves fade out smoothly around 540 eV in r²SCAN, 510 eV in PBEsol and 570 eV in LAK. The conductance per area, G, is averaged over the electrons' energies at 300 K, with the atoms at rest, and is summed over 42 inequivalent k-points in r²SCAN, on a fixed mesh of 10×8. With G₁ and G₂ the perfect crystals' ballistic conductances, the specific resistance is 1/G − (1/G₁ + 1/G₂)/2, a formula that takes the arriving electrons' directions to be randomised. 1 fΩ m² is 10⁻¹⁵ Ω m². The junction is one boundary of the periodic cell, cut midway to the next on each side, and not relaxed again. The program's second, refined self-consistent run was left out.", "structure_found_by": "The clean boundary is the lowest that r²SCAN relaxed after a search on learned potentials. The learned potential PET-MAD relaxed one C atom in each of 186 of the boundary's holes, which gave 106 unlike sites that lie within 4 Å of its plane and beside a disturbed atom. This series takes that potential's three lowest, and others spread evenly over its ranks. This one was number 1 from the lowest, and r²SCAN relaxed it, with no annealing. The guests repeat with the cell.", "tests": "For three lone O and C atoms at such boundaries in Ru and Cu, finer meshes at the boundary changed the segregation energy by at most 0.025 eV (2.5%). A finer sum over k-points, with 15 Å of each crystal in place of 11, changed the added resistance by at most 3% of itself. Thicker grains weren't tested with a guest. Without one, grains about 1.7 times as thick changed the resistance by 7% in MoSi2, by 4% in Cu and by under 2% in seven other conductors. On 15 ordered grain boundaries in 11 conductors, 25 Å of each crystal in the slab changed the resistance by at most 0.5%. As a second code, SIESTA with TBtrans repeated 21 of our smaller general boundaries and faults in PBEsol, on the same structures and by the same formula. Of those, 9 had guests, and all were drawn at random. Our DFT code's whole resistance differed from SIESTA's by a median 0.9%, and by at most 19%.", "lab_check": "We found no usable measurement of what a known amount of an impurity adds to a boundary's resistance. On elemental metals' clean boundaries this method missed its lab check, as in earlier studies, since real polycrystals resisted up to several times as much. These energies haven't been compared with measurements.", "geometry": {"chosen": "At random, from the boundaries with unlike planes on the two sides that fit a small periodic cell, are turned by over 15° and lie over 10° from a symmetric one. It stands for a general boundary, but isn't a draw from a real film's.", "lower grain": {"plane": "(8 -9 1 12)", "along_x": "[-2 -5 7 -3]"}, "upper grain": {"plane": "(3 2 -5 -18)", "along_x": "[-5 -2 7 -3]"}, "disorientation_deg": 64, "that_smallest_equivalent_rotation's_axis_from_the_boundary's_normal_deg": 71, "largest_strain_of_either_grain_in_the_plane_percent": 0.09, "r²SCAN_lattice_constants_A": [2.704, 2.704, 4.262]}, "guests_per_nm2": 0.8, "segregation_energy_eV": {"r²SCAN": -1.63, "PBEsol": -1.72, "RPBE": -1.41}, "resistance": {"r²SCAN": {"specific_resistance_fOhm_m2": 0.708, "conductance_per_fOhm_m2": 0.7769, "perfect_crystal's_ballistic_conductance_per_fOhm_m2": {"lower grain": 1.69, "upper grain": 1.76}, "percent_of_channels_reflected": {"lower grain": 54.1, "upper grain": 55.9}, "percent_that_must_reflect_for_want_of_a_channel_at_the_same_wavevector_of_this_cell": {"lower grain": 2.0, "upper grain": 6.0}, "change_in_the_resistance_on_every_other_k_point_percent": 0.4}, "PBEsol": {"specific_resistance_fOhm_m2": 0.709, "conductance_per_fOhm_m2": 0.7742, "perfect_crystal's_ballistic_conductance_per_fOhm_m2": {"lower grain": 1.68, "upper grain": 1.75}, "percent_of_channels_reflected": {"lower grain": 54.0, "upper grain": 55.8}, "percent_that_must_reflect_for_want_of_a_channel_at_the_same_wavevector_of_this_cell": {"lower grain": 2.0, "upper grain": 6.0}, "change_in_the_resistance_on_every_other_k_point_percent": 0.4}, "LAK": {"specific_resistance_fOhm_m2": 0.714, "conductance_per_fOhm_m2": 0.7745, "perfect_crystal's_ballistic_conductance_per_fOhm_m2": {"lower grain": 1.7, "upper grain": 1.77}, "percent_of_channels_reflected": {"lower grain": 54.3, "upper grain": 56.2}, "percent_that_must_reflect_for_want_of_a_channel_at_the_same_wavevector_of_this_cell": {"lower grain": 2.0, "upper grain": 6.0}, "change_in_the_resistance_on_every_other_k_point_percent": 0.2}}, "its_range_across_methods_as_percent_of_their_mean": 0.8, "resistivity_that_one_such_boundary_across_a_line_every_10_nm_would_add_uOhm_cm": {"r²SCAN": 7.08, "PBEsol": 7.09, "LAK": 7.14}, "the_clean_boundary": {"r²SCAN_energy_J_m2": 2.11, "specific_resistance_fOhm_m2": {"r²SCAN": 0.692, "PBEsol": 0.692, "LAK": 0.699}}, "added_resistance": {"fOhm_m2": {"r²SCAN": 0.016, "PBEsol": 0.018, "LAK": 0.015}, "as_percent_of_the_clean": {"r²SCAN": 2.3, "PBEsol": 2.6, "LAK": 2.2}, "agreement": "Every method has the resistance rise.", "fOhm_m2_on_every_other_k_point": {"r²SCAN": 0.018, "PBEsol": 0.019, "LAK": 0.017}}, "the_boundary": {"about": "In r²SCAN, against the perfect crystal with as many atoms. An atom is disturbed if its dozen or so nearest neighbours lie, as a root mean square, over 0.26 Å from their places on either side. Those counts, the distances and the holes are of the host's atoms alone. A guest's neighbours reach to 1.25 times its shortest bond to another element, allowing for the atoms' sizes.", "guests": [{"height_over_the_boundary's_plane_A": -0.4, "neighbours_A": [["Ru", 2.04], ["Ru", 2.1], ["Ru", 2.11], ["Ru", 2.19], ["Ru", 2.21]], "Voronoi_volume_A3": 10.3, "Bader_charge_e": -0.8}], "the_guest_in_the_bulk": {"sort": "an added atom", "neighbours_A": [["Ru", 2.0], ["Ru", 2.0], ["Ru", 2.0], ["Ru", 2.0], ["Ru", 2.0], ["Ru", 2.0]], "Voronoi_volume_A3": 8.0, "Bader_charge_e": -0.9}, "farthest_that_a_host_atom_moved_A": 0.11, "with_the_guests": {"repeat's_area_A2": 124.5, "excess_volume_A3_per_A2": 0.3, "disturbed_atoms_per_nm2": 32.9, "thickness_of_their_layer_A": 5.4, "change_in_pairs_within_3.24_A_per_nm2": {"Ru–Ru": -15.3}, "shortest_distances_A": {"Ru–Ru": {"here": 2.32, "in_the_bulk": 2.64}}, "roomiest_hole's_distance_to_its_atoms_A": {"here": 2.23, "in_the_bulk": 1.89}}, "clean": {"repeat's_area_A2": 124.5, "excess_volume_A3_per_A2": 0.28, "disturbed_atoms_per_nm2": 32.9, "thickness_of_their_layer_A": 5.3, "change_in_pairs_within_3.24_A_per_nm2": {"Ru–Ru": -15.3}, "shortest_distances_A": {"Ru–Ru": {"here": 2.32, "in_the_bulk": 2.64}}, "roomiest_hole's_distance_to_its_atoms_A": {"here": 2.22, "in_the_bulk": 1.89}}}, "structure": {"repeat_in_the_plane_A": [[10.6408, 0.0, 0.0], [1.3638, 11.6981, 0.0]], "lower_crystal": {"fills_the_heights_below_A": 0.0, "vectors_A": [[-10.6408, 0.0, 0.0], [-1.3638, -11.6981, 0.0], [2.4041, -1.2175, 0.2169]], "atoms_A": [["Ru", 1.792, 7.584, -2.567], ["Ru", 1.282, 7.027, -0.036]]}, "atoms_between_A": [["Ru", 10.72, 4.664, 0.041], ["Ru", 3.679, 5.821, 0.178], ["Ru", 2.486, 3.445, 0.229], ["Ru", 6.1, 4.586, 0.383], ["Ru", 4.89, 2.228, 0.469], ["Ru", 8.493, 3.367, 0.628], ["Ru", 7.291, 1.017, 0.699], ["Ru", 10.877, 2.147, 0.825], ["Ru", 11.053, 11.496, 0.894], ["Ru", 2.667, 0.935, 1.059], ["Ru", 2.842, 10.295, 1.141], ["Ru", 6.417, 11.424, 1.27], ["Ru", 5.229, 9.066, 1.342], ["Ru", 8.836, 10.199, 1.481], ["Ru", 7.624, 7.857, 1.58], ["Ru", 11.238, 9.006, 1.685], ["Ru", 10.037, 6.624, 1.767], ["Ru", 3.015, 7.769, 1.889], ["Ru", 1.807, 5.423, 1.986], ["Ru", 4.217, 4.187, 2.118], ["Ru", 5.401, 6.552, 2.15], ["Ru", 7.787, 5.334, 2.334], ["Ru", 6.607, 2.963, 2.439], ["Ru", 10.221, 4.099, 2.576], ["Ru", 9.021, 1.751, 2.641], ["Ru", 1.957, 2.91, 2.757], ["Ru", 0.766, 0.555, 2.834], ["Ru", 4.426, 1.659, 3.043], ["Ru", 4.558, 11.035, 3.121], ["Ru", 6.942, 9.805, 3.301], ["Ru", 6.771, 0.472, 3.31], ["Ru", 10.548, 10.906, 3.418], ["Ru", 9.351, 8.585, 3.51], ["Ru", 1.142, 7.388, 3.625], ["Ru", 2.332, 9.729, 3.755], ["Ru", 4.696, 8.523, 3.87], ["Ru", 3.498, 6.2, 3.982], ["Ru", 7.142, 7.246, 4.119], ["Ru", 5.947, 4.91, 4.175], ["Ru", 9.506, 6.138, 4.245], ["Ru", 8.328, 3.737, 4.328], ["Ru", 3.647, 3.733, 4.514], ["Ru", 1.339, 4.847, 4.554], ["Ru", 2.474, 1.265, 4.684], ["Ru", 10.742, 2.557, 4.692], ["Ru", 6.139, 2.406, 5.019], ["Ru", 8.502, 1.069, 5.155], ["Ru", 4.86, 0.122, 5.251], ["Ru", 8.65, 10.472, 5.313], ["Ru", 0.242, 0.044, 5.374], ["Ru", 11.06, 9.397, 5.543], ["Ru", 6.379, 9.203, 5.707], ["Ru", 4.005, 10.41, 5.715], ["Ru", 2.914, 8.075, 5.819], ["Ru", 5.243, 6.873, 5.838], ["Ru", 11.286, 6.933, 6.015], ["Ru", 8.951, 7.938, 6.063], ["Ru", 10.011, 4.617, 6.153], ["Ru", 7.38, 5.277, 6.341], ["C", 10.413, 11.195, 6.436], ["Ru", 3.95, 2.588, 6.513], ["Ru", 3.128, 5.408, 6.58], ["Ru", 8.398, 2.847, 6.789], ["Ru", 1.457, 3.338, 7.013], ["Ru", 2.182, 0.789, 7.093], ["Ru", 6.76, 0.557, 7.164], ["Ru", 1.943, 10.363, 7.562], ["Ru", 7.032, 7.56, 7.572], ["Ru", 6.123, 3.13, 7.642], ["Ru", 6.473, 10.284, 7.868], ["Ru", 10.466, 1.265, 7.875], ["Ru", 4.512, 8.282, 7.997], ["Ru", 0.901, 5.743, 8.018], ["Ru", 5.43, 5.65, 8.117], ["Ru", 10.755, 8.449, 8.122], ["Ru", 4.501, 1.009, 8.347], ["Ru", 10.097, 10.985, 8.441], ["Ru", 9.84, 3.872, 8.558], ["Ru", 3.666, 3.695, 8.729], ["Ru", 9.091, 6.415, 8.731], ["Ru", 4.109, 10.716, 8.884], ["Ru", 7.999, 1.904, 9.102], ["Ru", 3.119, 6.258, 9.122], ["Ru", 8.416, 9.036, 9.209], ["Ru", 1.976, 1.712, 9.388], ["Ru", 7.377, 4.49, 9.463], ["Ru", 2.381, 8.761, 9.552], ["Ru", 7.743, 11.599, 9.691], ["Ru", 1.385, 4.168, 9.904], ["Ru", 1.637, 11.382, 9.949], ["Ru", 6.632, 7.041, 9.986], ["Ru", 5.61, 2.505, 10.15], ["Ru", 11.262, 6.845, 10.237], ["Ru", 5.97, 9.594, 10.341], ["Ru", 10.259, 2.209, 10.456], ["Ru", 4.924, 5.067, 10.591], ["Ru", 10.611, 9.395, 10.609], ["Ru", 3.892, 0.493, 10.787], ["Ru", 9.55, 4.854, 10.871], ["Ru", 4.272, 7.664, 10.973], ["Ru", 8.553, 0.248, 11.074], ["Ru", 8.881, 7.405, 11.248], ["Ru", 3.242, 3.061, 11.249], ["Ru", 3.553, 10.213, 11.397], ["Ru", 7.84, 2.858, 11.515], ["Ru", 2.53, 5.67, 11.658], ["Ru", 8.19, 9.97, 11.695], ["Ru", 1.509, 1.076, 11.89], ["Ru", 7.165, 5.41, 11.945], ["Ru", 1.839, 8.241, 12.076], ["Ru", 6.132, 0.858, 12.145], ["Ru", 0.798, 3.664, 12.34], ["Ru", 6.465, 8.01, 12.384], ["Ru", 11.795, 10.803, 12.503], ["Ru", 5.452, 3.44, 12.609], ["Ru", 10.754, 6.254, 12.735], ["Ru", 5.785, 10.569, 12.79], ["Ru", 9.735, 1.682, 12.964], ["Ru", 4.753, 6.03, 13.034], ["Ru", 10.077, 8.822, 13.147], ["Ru", 3.735, 1.446, 13.258], ["Ru", 9.05, 4.264, 13.397], ["Ru", 4.069, 8.588, 13.454], ["Ru", 9.38, 11.393, 13.586], ["Ru", 3.047, 4.037, 13.693], ["Ru", 8.36, 6.846, 13.818], ["Ru", 3.381, 11.163, 13.891], ["Ru", 7.334, 2.273, 14.043], ["Ru", 2.35, 6.618, 14.109], ["Ru", 7.672, 9.419, 14.246], ["Ru", 1.327, 2.043, 14.332], ["Ru", 6.64, 4.864, 14.476], ["Ru", 1.658, 9.187, 14.535], ["Ru", 5.62, 0.288, 14.681], ["Ru", 0.638, 4.634, 14.769], ["Ru", 5.951, 7.435, 14.904], ["Ru", 10.248, 0.055, 14.974], ["Ru", 4.928, 2.871, 15.127], ["Ru", 10.587, 7.209, 15.199], ["Ru", 5.268, 10.007, 15.339], ["Ru", 9.563, 2.643, 15.409], ["Ru", 4.237, 5.453, 15.565], ["Ru", 9.898, 9.772, 15.622], ["Ru", 3.209, 0.88, 15.77]], "upper_crystal": {"fills_the_heights_above_A": 15.807, "vectors_A": [[-10.6408, 0.0, 0.0], [-1.3638, -11.6981, 0.0], [-1.0267, -4.5604, 0.2167]], "atoms_A": [["Ru", 3.211, 0.889, 15.771], ["Ru", 2.015, -0.531, 13.893]]}}, "run_times": ["relaxations of the guest in the boundary's holes, on the learned potential PET-MAD (288 atoms): 1,376 s on 32 vCPUs (AMD EPYC).", "r²SCAN relaxation of the boundary with its guest, in our DFT code (288 atoms): 32 s on one H200.", "r²SCAN single points of the grains' perfect crystals, in our DFT code, 2 runs (2 atoms): 10 to 17 s each on one H200.", "r²SCAN relaxation of the clean boundary, in our DFT code (286 atoms): 11 s on one H200.", "relaxations of the guest in the perfect crystal's holes, on the learned potential PET-MAD (145 atoms): 63 s on 16 vCPUs (Intel Xeon).", "r²SCAN relaxation of the guest in the perfect crystal, in our DFT code, 3 runs (144 to 145 atoms): 190 to 307 s each on 16 vCPUs (AMD EPYC).", "r²SCAN single point of the perfect supercell, in our DFT code (144 atoms): 56 s on 16 vCPUs (AMD EPYC).", "r²SCAN single point of the guest in the perfect crystal, in our DFT code (145 atoms): 96 s on one H200.", "r²SCAN single point of the perfect supercell, in our DFT code (144 atoms): 72 s on one H200.", "PBEsol relaxation of the bulk, in our DFT code (2 atoms): 8 s on 16 vCPUs (AMD EPYC).", "PBEsol single point of the guest in the perfect crystal, in our DFT code (145 atoms): 54 s on one H200.", "PBEsol single point of the perfect supercell, in our DFT code (144 atoms): 40 s on one H200.", "RPBE relaxation of the bulk, in our DFT code (2 atoms): 9 s on 16 vCPUs (AMD EPYC).", "RPBE single point of the guest in the perfect crystal, in our DFT code (145 atoms): 67 s on one H200.", "RPBE single point of the perfect supercell, in our DFT code (144 atoms): 44 s on one H200.", "r²SCAN single point of the bicrystal with its guests, in our DFT code (288 atoms): 117 s on one H200.", "PBEsol single point of the bicrystal with its guests, in our DFT code (288 atoms): 67 s on one H200.", "PBEsol single points of the grains' perfect crystals, in our DFT code (2 atoms): 16 s on one H200.", "RPBE single point of the bicrystal with its guests, in our DFT code (288 atoms): 59 s on one H200.", "RPBE single points of the grains' perfect crystals, in our DFT code (2 atoms): 11 s on one H200.", "r²SCAN single point of the bicrystal, in our DFT code (286 atoms): 116 s on one H200.", "PBEsol single point of the bicrystal, in our DFT code (286 atoms): 81 s on one H200.", "RPBE single point of the bicrystal, in our DFT code (286 atoms): 64 s on one H200.", "r²SCAN transmission in our DFT code, 2 runs (419 to 420 atoms): 437 to 443 s each on one H200.", "PBEsol transmission in our DFT code, 2 runs (419 to 420 atoms): 387 to 388 s each on one H200.", "LAK transmission in our DFT code, 2 runs (419 to 420 atoms): 487 to 497 s each on one H200.", "r²SCAN relaxation of the boundary with its guests taken out again, in our DFT code (286 atoms): 22 s on one H200."]}